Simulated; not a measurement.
{"formula": "Ti2ON2", "space_group": "P1", "property": "Bader charges", "method": {"name": "r²SCAN, with Bader's analysis of the density", "program": "our DFT code", "known_error": "In our tests on over 100 crystals, our DFT code's and VASP's mean charges of an element differed by 0.01 e in the median, and by about 0.3 e at most, in perchlorates, where our DFT code's match a calculation with all the electrons."}, "notes": ["Sites are numbered by element in the order of the structure's list, and are given only where an element's atoms differ by 0.05 e or more.", "A Bader charge is not an oxidation state: in a salt it's usually smaller, and in an alloy it also counts how the atoms share the space.", "Our own script averages the atoms' charges, and gives any maximum of the density on a bond between two like atoms of a non-metal or metalloid to those atoms.", "The remaining notes are on the crystal's structure and ground state.", "The gap in r²SCAN is typically 20 to 30% too narrow, by our tests."], "structure": {"cell": {"a": 8.154, "b": 8.168, "c": 8.165, "alpha": 109.5, "beta": 109.37, "gamma": 109.36}, "sites": [["Ti", "1a", 0, 0, 0], ["Ti", "1a", 0.0056, 0.5162, 0.4917], ["Ti", "1a", 0.0365, 0.2828, 0.8216], ["Ti", "1a", 0.2063, 0.2576, 0.5339], ["Ti", "1a", 0.2538, 0.0481, 0.7767], ["Ti", "1a", 0.2662, 0.5617, 0.311], ["Ti", "1a", 0.2936, 0.842, 0.0418], ["Ti", "1a", 0.452, 0.8022, 0.7549], ["Ti", "1a", 0.4885, 0.578, 0.0713], ["Ti", "1a", 0.5061, 0.0873, 0.5849], ["Ti", "1a", 0.5548, 0.3083, 0.3308], ["Ti", "1a", 0.7124, 0.7597, 0.5384], ["Ti", "1a", 0.7344, 0.0469, 0.2755], ["Ti", "1a", 0.7615, 0.5444, 0.7843], ["Ti", "1a", 0.7973, 0.3454, 0.0397], ["Ti", "1a", 0.97, 0.8103, 0.2512], ["O", "1a", 0.0169, 0.2776, 0.0603], ["O", "1a", 0.2433, 0.5927, 0.0566], ["O", "1a", 0.2844, 0.0965, 0.0655], ["O", "1a", 0.4779, 0.3268, 0.5606], ["O", "1a", 0.7028, 0.5421, 0.0168], ["O", "1a", 0.714, 0.7852, 0.7992], ["O", "1a", 0.7634, 0.8226, 0.3374], ["O", "1a", 0.9756, 0.2769, 0.5618], ["N", "1a", 0.0228, 0.7723, 0.0211], ["N", "1a", 0.0257, 0.5976, 0.2978], ["N", "1a", 0.2022, 0.7776, 0.7506], ["N", "1a", 0.2122, 0.0001, 0.5129], ["N", "1a", 0.2598, 0.5072, 0.5222], ["N", "1a", 0.2997, 0.3275, 0.8286], ["N", "1a", 0.4763, 0.4984, 0.2737], ["N", "1a", 0.4891, 0.8248, 0.5161], ["N", "1a", 0.5156, 0.0425, 0.3258], ["N", "1a", 0.5268, 0.0944, 0.8419], ["N", "1a", 0.5271, 0.8128, 0.0147], ["N", "1a", 0.7419, 0.2751, 0.2396], ["N", "1a", 0.7944, 0.3191, 0.7808], ["N", "1a", 0.7976, 0.5584, 0.5655], ["N", "1a", 0.9727, 0.0123, 0.7395], ["N", "1a", 0.9886, 0.0617, 0.2469]], "relaxed_in": "r²SCAN", "starting_structure": "a calculated one from the Materials Project"}, "values": {"mean_charges_e": {"Ti": 2.16, "O": -1.29, "N": -1.52}, "charges_of_unlike_sites_e": {"Ti1": 2.19, "Ti2": 2.12, "Ti3": 2.18, "Ti4": 2.18, "Ti5": 2.13, "Ti6": 2.14, "Ti7": 2.16, "Ti8": 2.12, "Ti9": 2.19, "Ti10": 2.14, "Ti11": 2.14, "Ti12": 2.17, "Ti13": 2.15, "Ti14": 2.19, "Ti15": 2.18, "Ti16": 2.16}, "mean_basin_volumes_Å3": {"Ti": 7.4, "O": 11.9, "N": 12.9}}, "ground_state": {"method": "r²SCAN", "program": "our DFT code", "energy_above_hull_meV_per_atom": 62, "magnetic_order": "none"}, "run_times": {"this_property": ["Our DFT code, r²SCAN single point with Bader charges (40 atoms, 96 k-points): 55 s on 16 vCPUs (AMD EPYC)."]}}